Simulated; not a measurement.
{"formula": "Mg8Pd2Ga", "space_group": "Cm", "property": "Bader charges", "method": {"name": "r²SCAN, with Bader's analysis of the density", "program": "our DFT code", "known_error": "In our tests on over 100 crystals, our DFT code's and VASP's mean charges of an element differed by 0.01 e in the median, and by about 0.3 e at most, in perchlorates, where our DFT code's match a calculation with all the electrons."}, "notes": ["Sites are numbered by element in the order of the structure's list, and are given only where an element's atoms differ by 0.05 e or more.", "A Bader charge is not an oxidation state: in a salt it's usually smaller, and in an alloy it also counts how the atoms share the space.", "Our own script averages the atoms' charges, and gives any maximum of the density on a bond between two like atoms of a non-metal or metalloid to those atoms.", "Electrons between the atoms, as in an electride, count as an atom's unless the density has a maximum there."], "caution": "The crystal's structure or ground state is in some doubt; see the notes after the results.", "structure": {"cell": {"a": 15.366, "b": 4.528, "c": 6.635, "beta": 113.61}, "sites": [["Mg", "2a", 0, 0, 0], ["Mg", "2a", 0.0446, 0, 0.5623], ["Mg", "2a", 0.2034, 0, 0.0653], ["Mg", "2a", 0.3572, 0, 0.8624], ["Mg", "2a", 0.41, 0, 0.38], ["Mg", "2a", 0.6124, 0, 0.2521], ["Mg", "2a", 0.6876, 0, 0.732], ["Mg", "2a", 0.8236, 0, 0.5224], ["Pd", "2a", 0.2035, 0, 0.4756], ["Pd", "2a", 0.5269, 0, 0.8034], ["Ga", "2a", 0.8458, 0, 0.1245]], "relaxed_in": "r²SCAN", "starting_structure": "a calculated one from the Alexandria database"}, "values": {"mean_charges_e": {"Mg": 1.42, "Pd": -4.01, "Ga": -3.31}, "charges_of_unlike_sites_e": {"Mg1": 1.39, "Mg2": 1.43, "Mg3": 1.44, "Mg4": 1.45, "Mg5": 1.37, "Mg6": 1.41, "Mg7": 1.44, "Mg8": 1.41, "Pd1": -3.98, "Pd2": -4.04}, "mean_basin_volumes_Å3": {"Mg": 7.9, "Pd": 50.6, "Ga": 47.4}}, "ground_state": {"method": "r²SCAN", "program": "our DFT code", "energy_above_hull_meV_per_atom": 23, "magnetic_order": "none"}, "notes_on_the_results": {"notes": ["The remaining notes are on the crystal's structure and ground state.", "The crystal's relaxation began in space group P1 with 11 atoms in the primitive cell, and ended within 0.03 Å of the higher symmetry of space group Cm.", "Started from a learned potential's guess instead, DFT relaxes the crystal into another form, with space group C2/m and 19.13 Å³ per atom, which is 7 meV per atom lower, and which the energy above the hull doesn't count."]}, "run_times": {"this_property": ["Our DFT code, r²SCAN single point with Bader charges (11 atoms, 432 k-points): 36 s on 16 vCPUs (AMD EPYC)."]}}